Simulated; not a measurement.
{"formula": "ThO2", "space_group": "Fm-3m", "property": "relaxed structure and ground state", "method": {"name": "LDA", "program": "dft", "in_general": "The crystal is relaxed with density functional theory in a plane-wave PAW code, using LDA, the local density approximation, with spin. DFT starts from a learned potential's guess (PET-MAD or PET-OMat) where that lies near the starting structure, and from the starting structure too where the guess goes far. A few collinear magnetic orders are tried wherever a moment survives, and the relaxation keeps the starting symmetry unless such an order lowers it. All this is at 0 K, for perfectly ordered crystals, without zero-point energy, spin–orbit coupling, a Hubbard U or long-range dispersion forces.", "caveats": ["Its PAW files were made for PBE, and in tests two programs' LDA formation energies typically differed by 0.01 eV per atom, and by 0.02 in oxides."]}, "notes": ["Thorium has no stable isotope, so this crystal is radioactive."], "structure": {"cell": {"a": 5.522}, "sites": [["Th", "4a", 0, 0, 0], ["O", "8c", 0.25, 0.25, 0.25]], "relaxed_in": "LDA", "starting_structure": "a measured one from the Crystallography Open Database", "before_relaxation": {"space_group": "Fm-3m", "cell": {"a": 5.592}, "sites": [["Th", "4a", 0, 0, 0], ["O", "8c", 0.25, 0.25, 0.25]]}}, "values": {"volume_Å3_per_atom": 14.03, "density_g_per_cm3": 10.42, "formation_energy_eV_per_atom": -4.264, "band_gap_eV": 4.39, "least_direct_gap_eV": 4.47, "magnetic_order": "none"}, "measured": ["Measured at an unlisted temperature: a = 5.592 Å (Hund and Dürrwächter, Zeitschrift für anorganische und allgemeine Chemie 265, 67, 1951; COD 1541590). The relaxed volume is 3.7% smaller."], "notes_on_the_results": {"notes": ["Relaxed ThO₂: space group Fm-3m, 3 atoms in the primitive cell, 14.03 Å³ per atom, 10.42 g/cm³", "Neighbours: Th has 8 O at 2.39 Å [ThO₈ cube]. O has 4 Th at 2.39 Å. The shortest Th–Th distance is 3.90 Å.", "Formation energy: −4.264 eV per atom, from fcc Th (space group Fm-3m) and O₂ molecules.", "Magnetism: no moments survive from a start with parallel spins.", "Band gap (LDA): 4.39 eV, indirect, from a point near k = (0.53, 0.53, 0) to a point near k = (0.66, 0.66, 0). At their nearest, the two edges' k-points lie 0.21 Å⁻¹ apart. The least direct gap is 4.47 eV, at a point near k = (0.6, 0.6, 0). Here k is in the reciprocal axes of the conventional cell."]}, "run_times": {"this_calculation": ["LDA single point, 2 runs (3 atoms): 4 s (6×6×6 k-mesh, spin-polarised) and 4 s (1,024 k-points) on 4 vCPUs (Intel Xeon).", "LDA relaxation (3 atoms, 6×6×6 k-mesh, 4 steps): 3 s on 4 vCPUs (AMD EPYC).", "LDA single point with band energies, 3 runs (3 atoms, 6×6×6 k-mesh): from 4 s (bands at 70 k-points) to 4 s (bands at 22 k-points) on 4 vCPUs (Intel Xeon), summing to 12 s.", "Together these used 92 vCPU-seconds."]}}